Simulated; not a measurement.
{"series": "Hf0.75Zr0.25O2 with 1 X on cation sites, in a cell of 32 formula units, stress-free", "what_changes": "the element X", "about": "These values are gathered from the members' own records, and the series may have further members that aren't given here. A pair of members is compared in the methods that have both. The methods disagree on it if two put it in opposite orders, each by more than any stated margin, and it's otherwise too close to tell if one is within that margin. Signs are counted likewise. A percentage is null where the mean size is within the margin. Agreement between methods doesn't show that they're right.", "quantities": [{"quantity": "the monoclinic (P2₁/c) phase's energy over the polar phase's, in meV per formula unit", "methods_and_checks": ["DFT, from structures that the learned potential PET-MAD proposed. Each semilocal functional has its own relaxations, and any other method is a single point on those of r²SCAN+rVV10. The nearest checks against measurements follow, for r²SCAN+rVV10. The tetragonal phase's energy over the monoclinic's at 0 K, against the heats of that change in hot HfO2 and ZrO2: 28% too high on 2 values (mark 30%); the change is 98% off. This missed our marks. Whether the dopants with which one lab found a high remanent polarisation (Y, La, Sr, Ba, Nd, Sm and Er) favour polar over monoclinic HfO2, at 6.25%, more than those with a low one (Al, Ga, In, Mg, Co and Ni): 42 of 42 pairs go the right way. This met our marks. The order within either group wasn't tested. Which way HfO2's phases move with more Y, Sr, Ba, Mg or Ce, against experiment: 5 of 6 go the right way. This met our marks. The wrong one is Mg's."], "members": [{"member": "Si", "r²SCAN+rVV10": -39.2, "r²SCAN": -56.1, "PBEsol": -56.3, "LDA": -45.6, "HSE06": -67.1}, {"member": "Ge", "r²SCAN+rVV10": -39.1, "r²SCAN": -55.5, "PBEsol": -56.1, "LDA": -45.2, "HSE06": -65.3}, {"member": "Ti", "r²SCAN+rVV10": -43.4, "r²SCAN": -60.3, "PBEsol": -60.6, "LDA": -49.0, "HSE06": -69.4}], "agreement": {"margin": 2.0, "all methods": {"on_each_member's_sign": {"agree": 3, "disagree": 0}, "on_each_pair's_order": {"agree": 2, "disagree": 0, "too_close_to_tell": 1}}, "r²SCAN against r²SCAN+rVV10": {"on_each_member's_sign": {"agree": 3, "disagree": 0}, "on_each_pair's_order": {"agree": 2, "disagree": 0, "too_close_to_tell": 1}, "mean_difference": -16.7, "mean_absolute_difference_as_percent_of_the_mean_size": 41.2, "mean_absolute_difference_in_changes_between_members_as_percent_of_their_mean_size": 11.6}, "PBEsol against r²SCAN+rVV10": {"on_each_member's_sign": {"agree": 3, "disagree": 0}, "on_each_pair's_order": {"agree": 2, "disagree": 0, "too_close_to_tell": 1}, "mean_difference": -17.1, "mean_absolute_difference_as_percent_of_the_mean_size": 42.2, "mean_absolute_difference_in_changes_between_members_as_percent_of_their_mean_size": 4.7}, "LDA against r²SCAN+rVV10": {"on_each_member's_sign": {"agree": 3, "disagree": 0}, "on_each_pair's_order": {"agree": 2, "disagree": 0, "too_close_to_tell": 1}, "mean_difference": -6.03, "mean_absolute_difference_as_percent_of_the_mean_size": 14.9, "mean_absolute_difference_in_changes_between_members_as_percent_of_their_mean_size": 18.6}, "HSE06 against r²SCAN+rVV10": {"on_each_member's_sign": {"agree": 3, "disagree": 0}, "on_each_pair's_order": {"agree": 2, "disagree": 0, "too_close_to_tell": 1}, "mean_difference": -26.7, "mean_absolute_difference_as_percent_of_the_mean_size": 65.8, "mean_absolute_difference_in_changes_between_members_as_percent_of_their_mean_size": 44.2}}}, {"quantity": "the tetragonal (P4₂/nmc) phase's energy over the polar phase's, in meV per formula unit", "methods_and_checks": ["DFT, from structures that the learned potential PET-MAD proposed. Each semilocal functional has its own relaxations, and any other method is a single point on those of r²SCAN+rVV10. The nearest checks against measurements follow, for r²SCAN+rVV10. The tetragonal phase's energy over the monoclinic's at 0 K, against the heats of that change in hot HfO2 and ZrO2: 28% too high on 2 values (mark 30%); the change is 98% off. This missed our marks. Whether the dopants with which one lab found a high remanent polarisation (Y, La, Sr, Ba, Nd, Sm and Er) favour polar over monoclinic HfO2, at 6.25%, more than those with a low one (Al, Ga, In, Mg, Co and Ni): 42 of 42 pairs go the right way. This met our marks. The order within either group wasn't tested. Which way HfO2's phases move with more Y, Sr, Ba, Mg or Ce, against experiment: 5 of 6 go the right way. This met our marks. The wrong one is Mg's."], "members": [{"member": "Si", "note": "Its own record lists a doubt. The cell that is listed as tetragonal is so only on average. It has distorted with the cell's own period, and only 48% of the Hf and Zr that could have eight bonds keep them. An undistorted tetragonal phase would lie higher.", "r²SCAN+rVV10": 11.2, "r²SCAN": 10.3, "PBEsol": 13.9, "LDA": 10.7, "HSE06": 8.5}, {"member": "Ge", "r²SCAN+rVV10": 33.5, "r²SCAN": 36.0, "PBEsol": 33.0, "LDA": 22.4, "HSE06": 32.4}, {"member": "Ti", "r²SCAN+rVV10": 59.0, "r²SCAN": 59.7, "PBEsol": 55.5, "LDA": 48.2, "HSE06": 55.6}], "agreement": {"margin": 2.0, "all methods": {"on_each_member's_sign": {"agree": 3, "disagree": 0}, "on_each_pair's_order": {"agree": 3, "disagree": 0}}, "r²SCAN against r²SCAN+rVV10": {"on_each_member's_sign": {"agree": 3, "disagree": 0}, "on_each_pair's_order": {"agree": 3, "disagree": 0}, "mean_difference": 0.767, "mean_absolute_difference_as_percent_of_the_mean_size": 4.0, "mean_absolute_difference_in_changes_between_members_as_percent_of_their_mean_size": 7.1}, "PBEsol against r²SCAN+rVV10": {"on_each_member's_sign": {"agree": 3, "disagree": 0}, "on_each_pair's_order": {"agree": 3, "disagree": 0}, "mean_difference": -0.433, "mean_absolute_difference_as_percent_of_the_mean_size": 6.5, "mean_absolute_difference_in_changes_between_members_as_percent_of_their_mean_size": 13.0}, "LDA against r²SCAN+rVV10": {"on_each_member's_sign": {"agree": 3, "disagree": 0}, "on_each_pair's_order": {"agree": 3, "disagree": 0}, "mean_difference": -7.47, "mean_absolute_difference_as_percent_of_the_mean_size": 21.6, "mean_absolute_difference_in_changes_between_members_as_percent_of_their_mean_size": 22.2}, "HSE06 against r²SCAN+rVV10": {"on_each_member's_sign": {"agree": 3, "disagree": 0}, "on_each_pair's_order": {"agree": 3, "disagree": 0}, "mean_difference": -2.4, "mean_absolute_difference_as_percent_of_the_mean_size": 6.9, "mean_absolute_difference_in_changes_between_members_as_percent_of_their_mean_size": 4.8}}}, {"quantity": "the polar phase's gap, in eV", "methods_and_checks": ["DFT, from structures that the learned potential PET-MAD proposed. Each semilocal functional has its own relaxations, and any other method is a single point on those of r²SCAN+rVV10. The gap counts a defect's level. The nearest checks against measurements follow. The HSE06 gap, against a film of Hf0.5Zr0.5O2: 6% too high on 1 value (mark 10%). This met our marks."], "members": [{"member": "Si", "r²SCAN+rVV10": 4.62, "r²SCAN": 4.63, "PBEsol": 4.06, "LDA": 4.06, "HSE06": 5.77}, {"member": "Ge", "r²SCAN+rVV10": 4.47, "r²SCAN": 4.5, "PBEsol": 3.78, "LDA": 3.8, "HSE06": 5.62}, {"member": "Ti", "r²SCAN+rVV10": 3.37, "r²SCAN": 3.37, "PBEsol": 3.0, "LDA": 3.03, "HSE06": 4.66}], "agreement": {"margin": 0.03, "all methods": {"on_each_member's_sign": {"agree": 3, "disagree": 0}, "on_each_pair's_order": {"agree": 3, "disagree": 0}}, "r²SCAN against r²SCAN+rVV10": {"on_each_member's_sign": {"agree": 3, "disagree": 0}, "on_each_pair's_order": {"agree": 3, "disagree": 0}, "mean_difference": 0.0133, "mean_absolute_difference_as_percent_of_the_mean_size": 0.3, "mean_absolute_difference_in_changes_between_members_as_percent_of_their_mean_size": 2.4}, "PBEsol against r²SCAN+rVV10": {"on_each_member's_sign": {"agree": 3, "disagree": 0}, "on_each_pair's_order": {"agree": 3, "disagree": 0}, "mean_difference": -0.54, "mean_absolute_difference_as_percent_of_the_mean_size": 13.0, "mean_absolute_difference_in_changes_between_members_as_percent_of_their_mean_size": 25.6}, "LDA against r²SCAN+rVV10": {"on_each_member's_sign": {"agree": 3, "disagree": 0}, "on_each_pair's_order": {"agree": 3, "disagree": 0}, "mean_difference": -0.523, "mean_absolute_difference_as_percent_of_the_mean_size": 12.6, "mean_absolute_difference_in_changes_between_members_as_percent_of_their_mean_size": 26.4}, "HSE06 against r²SCAN+rVV10": {"on_each_member's_sign": {"agree": 3, "disagree": 0}, "on_each_pair's_order": {"agree": 3, "disagree": 0}, "mean_difference": 1.2, "mean_absolute_difference_as_percent_of_the_mean_size": 28.8, "mean_absolute_difference_in_changes_between_members_as_percent_of_their_mean_size": 11.2}}}, {"quantity": "the barrier to uniform reversal by the tetragonal structure, in meV per formula unit", "methods_and_checks": ["DFT, from structures that the learned potential PET-MAD proposed. Each semilocal functional has its own relaxations, and any other method is a single point on those of r²SCAN+rVV10. A barrier is its top over the starting state, so it leaves out the larger climb from any lower structure on the way. Barriers have no measured values. The nearest checks against measurements follow, for r²SCAN+rVV10. The steepest slope of a uniform reversal's energy against its polarisation, on the route where it's least, against the coercive fields along c of (111) HfO2 films with Ce, Y or Zr: 7.7 times as large on 5 values (mark 50%). This missed our marks. Films switch by nuclei and moving walls."], "members": [{"member": "Si", "r²SCAN+rVV10": 31.3, "r²SCAN": 27.9, "PBEsol": 36.0, "LDA": 36.5, "HSE06": 26.9}, {"member": "Ge", "r²SCAN+rVV10": 44.6, "r²SCAN": 42.8, "PBEsol": 44.3, "LDA": 44.2, "HSE06": 40.1}, {"member": "Ti", "r²SCAN+rVV10": 65.8, "r²SCAN": 63.4, "PBEsol": 62.6, "LDA": 63.0, "HSE06": 60.4}], "agreement": {"margin": 2.0, "all methods": {"on_each_member's_sign": {"agree": 3, "disagree": 0}, "on_each_pair's_order": {"agree": 3, "disagree": 0}}, "r²SCAN against r²SCAN+rVV10": {"on_each_member's_sign": {"agree": 3, "disagree": 0}, "on_each_pair's_order": {"agree": 3, "disagree": 0}, "mean_difference": -2.53, "mean_absolute_difference_as_percent_of_the_mean_size": 5.4, "mean_absolute_difference_in_changes_between_members_as_percent_of_their_mean_size": 4.6}, "PBEsol against r²SCAN+rVV10": {"on_each_member's_sign": {"agree": 3, "disagree": 0}, "on_each_pair's_order": {"agree": 3, "disagree": 0}, "mean_difference": 0.4, "mean_absolute_difference_as_percent_of_the_mean_size": 5.8, "mean_absolute_difference_in_changes_between_members_as_percent_of_their_mean_size": 22.9}, "LDA against r²SCAN+rVV10": {"on_each_member's_sign": {"agree": 3, "disagree": 0}, "on_each_pair's_order": {"agree": 3, "disagree": 0}, "mean_difference": 0.667, "mean_absolute_difference_as_percent_of_the_mean_size": 5.9, "mean_absolute_difference_in_changes_between_members_as_percent_of_their_mean_size": 23.2}, "HSE06 against r²SCAN+rVV10": {"on_each_member's_sign": {"agree": 3, "disagree": 0}, "on_each_pair's_order": {"agree": 3, "disagree": 0}, "mean_difference": -4.77, "mean_absolute_difference_as_percent_of_the_mean_size": 10.1, "mean_absolute_difference_in_changes_between_members_as_percent_of_their_mean_size": 2.9}}}, {"quantity": "the barrier to uniform reversal across the cation planes, in meV per formula unit", "methods_and_checks": ["DFT, from structures that the learned potential PET-MAD proposed. Each semilocal functional has its own relaxations, and any other method is a single point on those of r²SCAN+rVV10. A barrier is its top over the starting state, so it leaves out the larger climb from any lower structure on the way. Barriers have no measured values. The nearest checks against measurements follow, for r²SCAN+rVV10. The steepest slope of a uniform reversal's energy against its polarisation, on the route where it's least, against the coercive fields along c of (111) HfO2 films with Ce, Y or Zr: 7.7 times as large on 5 values (mark 50%). This missed our marks. Films switch by nuclei and moving walls."], "members": [{"member": "Si", "r²SCAN+rVV10": 170.1, "r²SCAN": 181.8, "PBEsol": 165.3, "LDA": 159.9, "HSE06": 199.9}, {"member": "Ge", "r²SCAN+rVV10": 158.8, "r²SCAN": 174.5, "PBEsol": 160.6, "LDA": 154.6, "HSE06": 194.1}, {"member": "Ti", "r²SCAN+rVV10": 149.9, "r²SCAN": 163.3, "PBEsol": 152.9, "LDA": 149.0, "HSE06": 181.4}], "agreement": {"margin": 2.0, "all methods": {"on_each_member's_sign": {"agree": 3, "disagree": 0}, "on_each_pair's_order": {"agree": 3, "disagree": 0}}, "r²SCAN against r²SCAN+rVV10": {"on_each_member's_sign": {"agree": 3, "disagree": 0}, "on_each_pair's_order": {"agree": 3, "disagree": 0}, "mean_difference": 13.6, "mean_absolute_difference_as_percent_of_the_mean_size": 8.5, "mean_absolute_difference_in_changes_between_members_as_percent_of_their_mean_size": 19.8}, "PBEsol against r²SCAN+rVV10": {"on_each_member's_sign": {"agree": 3, "disagree": 0}, "on_each_pair's_order": {"agree": 3, "disagree": 0}, "mean_difference": 0.0, "mean_absolute_difference_as_percent_of_the_mean_size": 2.0, "mean_absolute_difference_in_changes_between_members_as_percent_of_their_mean_size": 38.6}, "LDA against r²SCAN+rVV10": {"on_each_member's_sign": {"agree": 3, "disagree": 0}, "on_each_pair's_order": {"agree": 3, "disagree": 0}, "mean_difference": -5.1, "mean_absolute_difference_as_percent_of_the_mean_size": 3.2, "mean_absolute_difference_in_changes_between_members_as_percent_of_their_mean_size": 46.0}, "HSE06 against r²SCAN+rVV10": {"on_each_member's_sign": {"agree": 3, "disagree": 0}, "on_each_pair's_order": {"agree": 3, "disagree": 0}, "mean_difference": 32.2, "mean_absolute_difference_as_percent_of_the_mean_size": 20.2, "mean_absolute_difference_in_changes_between_members_as_percent_of_their_mean_size": 27.2}}}, {"quantity": "the barrier on the lowest free path found, in meV per formula unit", "methods_and_checks": ["DFT, from structures that the learned potential PET-MAD proposed. Each semilocal functional has its own relaxations, and any other method is a single point on those of r²SCAN+rVV10. A barrier is its top over the starting state, so it leaves out the larger climb from any lower structure on the way. On a free path the rows of atoms needn't reverse in step, so its barrier depends on the cell's size. The main method is r²SCAN+rVV10. The other methods have only the saddle that is highest in the main one. Barriers have no measured values. The nearest checks against measurements follow, for r²SCAN+rVV10. The steepest slope of a uniform reversal's energy against its polarisation, on the route where it's least, against the coercive fields along c of (111) HfO2 films with Ce, Y or Zr: 7.7 times as large on 5 values (mark 50%). This missed our marks. Films switch by nuclei and moving walls."], "members": [{"member": "Si", "r²SCAN+rVV10": 20.9, "r²SCAN": 18.8, "PBEsol": 25.0, "LDA": 24.4, "HSE06": 17.5}, {"member": "Ge", "r²SCAN+rVV10": 40.0, "r²SCAN": 38.9, "PBEsol": 39.7, "LDA": 38.1, "HSE06": 35.8}, {"member": "Ti", "r²SCAN+rVV10": 57.3, "PBEsol": 56.4, "LDA": 55.5}]}, {"quantity": "the polarisation that reverses by the tetragonal structure, in μC/cm²", "methods_and_checks": ["DFT, from structures that the learned potential PET-MAD proposed. Each semilocal functional has its own relaxations, and any other method is a single point on those of r²SCAN+rVV10. The nearest checks against measurements follow, for r²SCAN+rVV10. The polarisation by the tetragonal route, against spontaneous ones inferred from Y-doped HfO2 films: 12% off on 3 values (mark 20%). This met our marks. That polarisation, against √3 times the remanent one of (111) HfO2 films with Ce, Y or Zr: 2.1 times as large on 5 values (mark 20%); the changes are 46% off; 2 of 2 go the right way. This missed our marks. A remanent value counts only the part of a film that is polar and switches."], "members": [{"member": "Si", "r²SCAN+rVV10": 48.4, "r²SCAN": 45.9, "PBEsol": 49.1, "LDA": 51.9}, {"member": "Ge", "r²SCAN+rVV10": 49.5, "r²SCAN": 47.4, "PBEsol": 50.4, "LDA": 53.1}, {"member": "Ti", "r²SCAN+rVV10": 53.7, "r²SCAN": 51.6, "PBEsol": 54.4, "LDA": 57.1}], "agreement": {"margin": 0.3, "all methods": {"on_each_member's_sign": {"agree": 3, "disagree": 0}, "on_each_pair's_order": {"agree": 3, "disagree": 0}}, "r²SCAN against r²SCAN+rVV10": {"on_each_member's_sign": {"agree": 3, "disagree": 0}, "on_each_pair's_order": {"agree": 3, "disagree": 0}, "mean_difference": -2.23, "mean_absolute_difference_as_percent_of_the_mean_size": 4.4, "mean_absolute_difference_in_changes_between_members_as_percent_of_their_mean_size": 7.5}, "PBEsol against r²SCAN+rVV10": {"on_each_member's_sign": {"agree": 3, "disagree": 0}, "on_each_pair's_order": {"agree": 3, "disagree": 0}, "mean_difference": 0.767, "mean_absolute_difference_as_percent_of_the_mean_size": 1.5, "mean_absolute_difference_in_changes_between_members_as_percent_of_their_mean_size": 3.8}, "LDA against r²SCAN+rVV10": {"on_each_member's_sign": {"agree": 3, "disagree": 0}, "on_each_pair's_order": {"agree": 3, "disagree": 0}, "mean_difference": 3.5, "mean_absolute_difference_as_percent_of_the_mean_size": 6.9, "mean_absolute_difference_in_changes_between_members_as_percent_of_their_mean_size": 3.8}}}, {"quantity": "the polarisation that reverses across the cation planes, in μC/cm²", "methods_and_checks": ["DFT, from structures that the learned potential PET-MAD proposed. Each semilocal functional has its own relaxations, and any other method is a single point on those of r²SCAN+rVV10. The nearest checks against measurements follow, for r²SCAN+rVV10. The polarisation by the tetragonal route, against spontaneous ones inferred from Y-doped HfO2 films: 12% off on 3 values (mark 20%). This met our marks. That polarisation, against √3 times the remanent one of (111) HfO2 films with Ce, Y or Zr: 2.1 times as large on 5 values (mark 20%); the changes are 46% off; 2 of 2 go the right way. This missed our marks. A remanent value counts only the part of a film that is polar and switches."], "members": [{"member": "Si", "r²SCAN+rVV10": 73.2, "r²SCAN": 74.9, "PBEsol": 72.7, "LDA": 72.0}, {"member": "Ge", "r²SCAN+rVV10": 72.0, "r²SCAN": 73.4, "PBEsol": 71.3, "LDA": 70.7}, {"member": "Ti", "r²SCAN+rVV10": 68.1, "r²SCAN": 69.6, "PBEsol": 67.6, "LDA": 67.1}], "agreement": {"margin": 0.3, "all methods": {"on_each_member's_sign": {"agree": 3, "disagree": 0}, "on_each_pair's_order": {"agree": 3, "disagree": 0}}, "r²SCAN against r²SCAN+rVV10": {"on_each_member's_sign": {"agree": 3, "disagree": 0}, "on_each_pair's_order": {"agree": 3, "disagree": 0}, "mean_difference": 1.53, "mean_absolute_difference_as_percent_of_the_mean_size": 2.2, "mean_absolute_difference_in_changes_between_members_as_percent_of_their_mean_size": 5.9}, "PBEsol against r²SCAN+rVV10": {"on_each_member's_sign": {"agree": 3, "disagree": 0}, "on_each_pair's_order": {"agree": 3, "disagree": 0}, "mean_difference": -0.567, "mean_absolute_difference_as_percent_of_the_mean_size": 0.8, "mean_absolute_difference_in_changes_between_members_as_percent_of_their_mean_size": 3.9}, "LDA against r²SCAN+rVV10": {"on_each_member's_sign": {"agree": 3, "disagree": 0}, "on_each_pair's_order": {"agree": 3, "disagree": 0}, "mean_difference": -1.17, "mean_absolute_difference_as_percent_of_the_mean_size": 1.6, "mean_absolute_difference_in_changes_between_members_as_percent_of_their_mean_size": 5.9}}}]}